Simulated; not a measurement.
{"formula": "NbCo2", "space_group": "Fd-3m", "property": "surface energy and work function", "of": {"face": "(1 1 0)", "terminations": ["half a plane of Co, with NbCo at 1.20 Å beneath it as cut", "half a plane of Co, with NbCo at 1.20 Å beneath it as cut"]}, "method": {"name": "r²SCAN on a slab", "program": "dft", "known_error": "In our r²SCAN tests on four faces of Fe and Ni, work functions were 0.25 to 1.0 eV too low, and Fe's mean surface energy matched measurement; other magnets' are untested."}, "notes": ["The slab was started in the crystal's magnetic order, and no other was tried at the face.", "The surface stress is rough: in our test on one face of a metal, it went from 0.8 to 1.9 N/m with the mesh and the thickness.", "The moments are sizes, for each element's outermost atoms, however deep those lie. Each is within a sphere whose radius is about 0.4 of its atom's shortest bond, so a change in that bond at the face changes the value by that alone.", "The cut leaves half of one plane on each side, and a face that ends in a whole plane can have very different values.", "The cut breaks 43.1 Nb–Co (2.81 Å), 18.5 Co–Co (2.40 Å) and 6.2 Nb–Nb (2.93 Å) bonds per nm², for the two new faces together.", "The slab's two sides end in the same planes, but their atoms may lie differently, so its energy and stress are their means, and any pair of numbers has one for each.", "The slab is bare and stoichiometric. A learned potential (PET-OMat) chose its cut and starting positions, from which r²SCAN relaxed it, with its middle held. A reconstruction may have been missed, and no other thickness was tried.", "The remaining notes are on the crystal's structure and ground state.", "r²SCAN puts the magnetic metals Cr, Fe and Co too low in energy beside many of their compounds, so one that has been made can seem unstable, most of all where that element is among its competing phases.", "r²SCAN can give a metal moments that are too large, or that the real one lacks, and can choose the wrong order."], "values": {"mean_surface_energy_J_per_m2": 2.79, "work_function_eV": [4.32, 4.26], "mean_tensile_surface_stress_averaged_over_directions_N_per_m": 1.8, "outer_atoms_move_out_from_slab_middle_A": [{"Co": -0.14}, {"Co": -0.11}], "moment_within_spheres_of_topmost_atoms_μB": [{"Co": 2.03}, {"Co": 1.94}], "their_moment_within_spheres_in_the_crystal_μB": [{"Co": 1.6}, {"Co": 1.6}]}, "structure": {"origin_choice": 2, "cell": {"a": 6.777}, "sites": [["Nb", "8a", 0.125, 0.125, 0.125], ["Co", "16d", 0.5, 0.5, 0.5]], "relaxed_in": "r²SCAN", "starting_structure": "a measured one from the Crystallography Open Database", "slab": {"atoms": 60, "thickness_A": 12.0, "surface_cell": {"a": 4.79, "b": 13.55, "gamma": 90.0}}}, "ground_state": {"method": "r²SCAN", "program": "dft", "energy_above_hull_meV_per_atom": 15, "magnetic_order": "ferromagnetic"}, "notes_on_the_results": {"notes": ["Another cut of this face gives 2.78 J/m², as the mean of its two sides.", "Another cut of this face gives 2.82 J/m²."]}, "run_times": {"this_property": ["The learned potential PET-OMat, first guess at the structure, which DFT may not use (6 atoms): 11 s on 4 vCPUs (AMD EPYC).", "The learned potential PET-OMat, screening and relaxations of candidate slabs, 3 runs (at most 96 atoms): from 39 s (1 face) to 1.9 min (7 faces) on 16 vCPUs (AMD EPYC), summing to 3.2 min.", "r²SCAN relaxation in a fixed cell, 4 runs (spin-polarised, cell with vacuum): from 91 s (18 atoms, 64 k-points, 5 steps) to 2.5 h (60 atoms, 24 k-points, 13 steps) on 16 vCPUs (AMD EPYC), summing to 2.9 h.", "r²SCAN relaxation in a fixed cell (30 atoms, 48 k-points, spin-polarised, cell with vacuum, 16 steps): 92 min on 32 vCPUs (Intel Xeon).", "r²SCAN single point, 6 runs (spin-polarised): from 62 s (18 atoms, 144 k-points, cell with vacuum) to 25 min (30 atoms, 96 k-points, cell with vacuum) on 16 vCPUs (AMD EPYC), summing to 54 min.", "r²SCAN single point, 2 runs (6 atoms, spin-polarised): 7.4 min (2,448 k-points) and 8.8 min (2,880 k-points) on 4 vCPUs (AMD EPYC).", "r²SCAN single point (60 atoms, 48 k-points, spin-polarised, cell with vacuum): 46 min on 32 vCPUs (AMD EPYC).", "r²SCAN relaxation in a fixed cell, with its SCF unconverged (48 atoms, 36 k-points, spin-polarised, cell with vacuum, 3 steps): 1.7 h on 16 vCPUs (AMD EPYC).", "r²SCAN relaxation in a fixed cell, unfinished (48 atoms, 36 k-points, spin-polarised, cell with vacuum): 5.0 h on 32 vCPUs (AMD EPYC).", "Together these used 323 vCPU-hours.", "These runs were for 6 cuts of its faces together."]}}